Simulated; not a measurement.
{"formula": "CeThN2Te", "space_group": "I4mm", "property": "orbital make-up of the electronic states", "method": {"name": "r²SCAN, with Löwdin's projections of the states", "program": "our DFT code", "known_error": "In our tests on 61 crystals, our DFT code and VASP agreed within 0.05 eV on a centre and 1 point on a share nine times in ten, but another choice of orbitals often changes a share by 10 to 60% of itself, and typically moves a centre by 0.1 eV, or by 0.3 for an early metal's d and 0.7 for a metal's p."}, "notes": ["Our DFT code projects the states on free atoms' orbitals, made orthogonal by Löwdin's method, and our own script averages over energy, so counts and shares are approximate.", "A shell's centre is the mean energy of the middle 80% of its filled states, over all its element's atoms, and its marks are the means around their 10% and 90% points. Its count includes its share of the bonds, so a formally empty shell has one too.", "What a shell has below the lowest energy that is counted, as in the 2s bands of N, O and F, is left out, so its count can be short.", "Energies are from the valence-band top, and states are counted down to −12 eV, or −17 for Te 5s. A shell may have gaps between its marks, so its centre is a mean and needn't be a level. Weight in a distant band can pull a mark far out, and the centre too.", "The shares of the highest filled and the lowest empty state are means over any states that are degenerate with them. Those within 0.3 eV can differ, since a flatter band nearby can outweigh that state.", "In reality the 5f states of Th are much changed by spin–orbit coupling and by correlation, which are left out, so their figures are only a rough guide.", "The rest of the states lies in shells that aren't named, such as most elements' outer s, or in no orbital, as between the atoms. Most metals' empty p shells aren't projected on, so their neighbours' counts and shares take in part of that weight.", "The d shells of Ce and Th are wide enough to take in part of the neighbours' states, so their weight in the filled states can be too high.", "The f shell of Th is empty in the free atom, so its count is mixed in from other states, and its weight in the filled states depends much on the projection.", "The remaining notes are on the crystal's structure and ground state.", "With spin–orbit coupling a gap in r²SCAN is usually too narrow, so it needn't be nearer the real one than the gap without."], "caution": "The crystal's structure or ground state is in some doubt; see the notes after the results.", "structure": {"cell": {"a": 4.054, "c": 12.987}, "sites": [["Ce", "2a", 0, 0, 0], ["Th", "2a", 0, 0, 0.3276], ["N", "4b", 0, 0.5, 0.4174], ["Te", "2a", 0, 0, 0.6645]], "relaxed_in": "r²SCAN", "starting_structure": "a calculated one from the Alexandria database"}, "values": {"filled_shells": {"Ce 5d": {"electrons_per_atom": 1.9, "centre_eV": -2.95, "lower_mark_eV": -8.4, "upper_mark_eV": -1.5}, "Ce 4f": {"electrons_per_atom": 1.0, "centre_eV": -1.4, "lower_mark_eV": -2.8, "upper_mark_eV": -0.6}, "Th 6d": {"electrons_per_atom": 2.0, "centre_eV": -3.15, "lower_mark_eV": -9.1, "upper_mark_eV": -1.6}, "Th 5f": {"electrons_per_atom": 0.6, "centre_eV": -1.74, "lower_mark_eV": -4.6, "upper_mark_eV": -0.7}, "N 2p": {"electrons_per_atom": 3.7, "centre_eV": -2.25, "lower_mark_eV": -3.4, "upper_mark_eV": -0.9}, "Te 5s": {"electrons_per_atom": 1.7, "centre_eV": -10.23, "lower_mark_eV": -10.5, "upper_mark_eV": -9.4}, "Te 5p": {"electrons_per_atom": 4.6, "centre_eV": -1.76, "lower_mark_eV": -3.4, "upper_mark_eV": -0.5}}, "shares_within_0.3_eV_of_the_valence_band_top_percent": {"Te 5p": 62, "Ce 4f": 14, "N 2p": 13, "Th 5f": 5, "Th 6d": 2, "Ce 5d": 1, "the rest": 2}, "shares_within_0.3_eV_of_the_conduction_band_bottom_percent": {"Ce 4f": 96, "Ce 5d": 1, "Te 5p": 1, "Th 6d": 1, "N 2p": 1}, "shares_of_the_highest_filled_state_percent": {"Te 5p": 57, "Ce 4f": 18, "N 2p": 18, "Th 5f": 4, "Ce 5d": 1, "Th 6d": 1, "the rest": 2}, "shares_of_the_lowest_empty_state_percent": {"Ce 4f": 96, "Th 6d": 2, "Ce 5d": 1, "the rest": 1}}, "ground_state": {"method": "r²SCAN", "program": "our DFT code", "energy_above_hull_meV_per_atom": 5, "magnetic_order": "none"}, "notes_on_the_results": {"notes": ["These states are calculated without spin–orbit coupling, which would split Ce 4f, Te 5p, Th 5f and Th 6d.", "The remaining notes are on the crystal's structure and ground state.", "Without spin–orbit coupling, a narrow gap in r²SCAN of a compound of Sb, Te, Hg or Tl can be too wide as well as too narrow."]}, "run_times": {"this_property": ["Our DFT code, r²SCAN single point with density of states (5 atoms, 8×8×8 k-mesh, 14×14×14 k-mesh for the density of states): 64 s on 4 vCPUs (Intel Xeon)."]}}